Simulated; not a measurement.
{"formula": "Y3Mg2Sb3O14", "space_group": "R-3m", "property": "refractive index and optical absorption", "method": {"name": "r²SCAN by independent particles, moved to HSE06's gap, without excitons, local fields, phonons or spin–orbit coupling", "program": "dft", "known_error": "In our tests on 54 crystals with direct gaps over 1.2 eV, it missed the refractive index measured below the gap by 3% on average, while Abbe numbers were about a quarter too high, and absorption near the edge was often only half the measured."}, "notes": ["If p, d or f levels of Sb form a band edge, spin–orbit coupling mixes them, which can brighten a weak or forbidden transition, though not one that parity forbids, and can shrink the spread between polarisations.", "The remaining notes are on the crystal's structure and ground state.", "The gap in r²SCAN is typically 20 to 30% too narrow, by our tests."], "values": {"refractive_index_at_long_wavelengths": 1.89, "electronic_permittivity": 3.56, "refractive_index_at_589_nm": 1.92, "refractive_index_at_589_nm_by_polarisation": {"across c": 1.91, "along c": 1.93}, "birefringence_at_long_wavelengths": 0.014, "birefringence_at_589_nm": 0.015, "abbe_number": 45, "onset_of_direct_absorption_at_1_per_μm_eV": 5.11, "onset_above_band_gap_eV": 0.23, "onset_of_direct_absorption_at_10_per_μm_eV": 5.86, "direct_absorption_at_589_nm_per_μm": 0, "efficiency_of_an_ideal_solar_cell_0.5_μm_thick_by_direct_absorption_percent": 0.0}, "structure": {"cell": {"a": 7.315, "c": 17.252}, "sites": [["Y", "9d", 0.5, 0, 0.5], ["Mg", "3a", 0, 0, 0], ["Mg", "3b", 0, 0, 0.5], ["Sb", "9e", 0.5, 0, 0], ["O", "6c", 0, 0, 0.1168], ["O", "18h", 0.136, 0.864, 0.6891], ["O", "18h", 0.146, 0.854, 0.4444]], "relaxed_in": "r²SCAN", "starting_structure": "a guess, made by putting other elements into another crystal's structure, and relaxing or resizing it with learned potentials"}, "ground_state": {"method": "r²SCAN", "program": "dft", "energy_above_hull_meV_per_atom": 0, "magnetic_order": "none"}, "notes_on_the_results": {"notes": ["Every transition is moved up by 0.99 eV, which makes the least direct gap 4.89 eV, as in HSE06. That is also its band gap, to within 0.02 eV.", "The transition across r²SCAN's least direct gap, at Γ, is forbidden or nearly so: its Kane energy 2|p|²/m is under 0.01 eV. The first transition at that point whose mean Kane energy is 1 eV or more lies 0.19 eV higher.", "Some polarisation reaches 1 per μm at 5.09 eV, and at 5.43 eV all of them do, a spread of 0.34 eV. By axis, it is first reached at 5.09 eV across c and 5.43 eV along c.", "Up to 12 eV, the mean ε₂, smoothed, has peaks of 4.4 at 9.3 eV and 5.3 at 10.8 eV.", "The onsets share the error of HSE06's gap. In our tests on crystals other than halides to which it gave 4 to 6 eV, HSE06 missed 14 measured band gaps by 0.4 eV on average, nearly always too narrow, and 28 edges of absorption by as much, either way."]}, "run_times": {"this_property": ["HSE06 single point with band energies (22 atoms, 3×3×3 k-mesh, bands at 3 k-points): 26 s on 16 vCPUs (AMD EPYC).", "r²SCAN single point with independent-particle optics, 2 runs (22 atoms, 4×4×4 k-mesh): 17 s (1 k-point for the optics, 52 empty bands) and 5.5 min (76 empty bands) on 4 vCPUs (AMD EPYC).", "Together these used 30 vCPU-minutes."]}}